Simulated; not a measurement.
{"formula": "MoN", "space_group": "P6_3/mmc", "property": "surface energy and work function", "of": {"face": "(0 0 0 1)", "termination": "half a plane of N, with Mo at 1.42 Å beneath it as cut"}, "method": {"name": "r²SCAN on a slab", "program": "dft", "known_error": "In our r²SCAN tests, work functions were 0.2 eV too low on average and up to 0.7 (37 faces of 16 crystals), and five elements' mean surface energies within 21% of measurement; compounds' are untested."}, "notes": ["The surface stress is rough: in our test on one face of a metal, it went from 0.8 to 1.9 N/m with the mesh and the thickness.", "The cut leaves half of one plane on each side, and a face that ends in a whole plane can have very different values.", "The cut breaks 42.7 Mo–N (2.17 Å) and 14.2 Mo–Mo (2.84 Å) bonds per nm², for the two new faces together.", "The slab is bare and stoichiometric. A learned potential (PET-OMat) chose its cut and starting positions, from which r²SCAN relaxed it, with its middle held. A reconstruction may have been missed, and no other thickness was tried.", "The remaining notes are on the crystal's structure and ground state.", "A measured crystal that otherwise matches it is reported with a distortion to a lower symmetry, which the calculated one lacks."], "caution": "The crystal's structure or ground state is in some doubt; see the notes after the results.", "structure": {"cell": {"a": 2.847, "c": 5.673}, "sites": [["Mo", "2a", 0, 0, 0], ["N", "2c", "1/3", "2/3", 0.25]], "relaxed_in": "r²SCAN", "starting_structure": "a calculated one from the Materials Project", "slab": {"atoms": 24, "thickness_A": 17.0, "surface_cell": {"a": 2.85, "b": 4.93, "gamma": 90.0}}}, "values": {"surface_energy_J_per_m2": 2.72, "work_function_eV": 5.74, "tensile_surface_stress_averaged_over_directions_N_per_m": 0.7, "outer_atoms_move_out_from_slab_middle_A": {"N": -0.28}}, "measured": ["Measured on MoN (phase not stated): work function 5.33 eV (capacitor top electrode material)."], "ground_state": {"method": "r²SCAN", "program": "dft", "energy_above_hull_meV_per_atom": 60, "magnetic_order": "none"}, "notes_on_the_results": {"notes": ["Another cut of this face gives 3.34 J/m², as the mean of its two sides.", "The remaining notes are on the crystal's structure and ground state.", "Another structure of this formula, a measured one (COD 1532798) in space group P6_3mc, lies 27 meV per atom below the crystal."]}, "run_times": {"this_property": ["The learned potential PET-OMat, screening and relaxations of candidate slabs, 3 runs (at most 112 atoms): from 23 s (1 face) to 2.0 min (13 faces) on 16 vCPUs (Intel Xeon), summing to 3.2 min.", "r²SCAN relaxation in a fixed cell, 5 runs (cell with vacuum): from 23 s (12 atoms, 169 k-points, 5 steps) to 8.0 min (28 atoms, 78 k-points, 16 steps) on 16 vCPUs, summing to 19 min.", "r²SCAN single point, 5 runs: from 18 s (8 atoms, 2,508 k-points) to 70 s (56 atoms, 95 k-points, cell with vacuum) on 16 vCPUs, summing to 3.3 min.", "r²SCAN single point, 5 runs: from 5 s (4 atoms, 4,332 k-points) to 89 s (8 atoms, 2,755 k-points) on 4 vCPUs (Intel Xeon), summing to 3.1 min.", "Together these used 6.9 vCPU-hours.", "These runs were for 5 cuts of its faces together."]}}